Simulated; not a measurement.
{"material": "amorphous Sc₀.₅Tb₀.₅O₁.₀₉N₀.₂₇ on InP", "family": "amorphous insulators on silicon, germanium and other cubic channels", "design": {"channel": "InP", "host": "Tb", "guest": "Sc", "share": 0.5, "nitrogen": 0.2}, "what": "one periodic stack of amorphous Sc₀.₅Tb₀.₅O₁.₀₉N₀.₂₇ and InP(001), with two interfaces", "formula": "In48Sc30Tb30N18O75P40", "method": "A stack is periodic, with two abrupt interfaces on InP(001), and has no native oxide, interlayer, hydrogen or fixed charge. Both of the channel's faces end in In. The insulator has just enough extra anions to take the electrons of the faces' cut bonds. The insulator was melted and quenched between the faces by the learned potential PET-MAD, with every mass set to 25 u, under restraints that keep the channel whole, its back bonds free of anions, the anions apart and the film unpolarised. Then r²SCAN relaxed it for up to about eight steps at one k-point, with the channel's inner planes held, and lined up the two sides by the potentials at their atoms. The insulator's edges are medians over 6 cells of the glass alone, which PET-MAD quenched and r²SCAN relaxed. They are from PBE0 with 1/ε∞ of exact exchange, in one snapshot of PET-MAD's zero-point and 300 K vibrations. The channel's edges are HSE06's at r²SCAN's lattice, with the valence edge raised as spin–orbit coupling raises r²SCAN's. The code is our DFT code, but for the channel's lattice and spin–orbit shift and the glass's ε∞, which are VASP's.", "check_against_measurements": {"summary": "This method failed its check, against internal photoemission from one group on 12 channels and photoemission from seven groups on silicon. Between channels, a change in the insulator's conduction edge over the channel's valence edge was 0.68 eV off (root mean square), where 0.5 was allowed and predicting no change gives 0.70. A change of insulator was 0.69 eV off for electrons, against 0.64, and 0.87 for holes, against 0.92. Without silica, both were about twice as far off as predicting no change. Against internal photoemission, the conduction edges of insulators other than silica lay 0.5 eV too low on silicon, on average, and 0.5 eV too high on germanium. Barriers for holes were 0.7 eV too high on average, and Al₂O₃'s and HfO₂'s on silicon 0.9 to 2.3 eV too high. Nine of the alloy channels weren't compared, SiGe among them. The channel's gap, which the barrier for electrons subtracts, is unchecked, as are the density, the permittivity and the bonds.", "properties": {}}, "known_limit": "Where our DFT code holds a lanthanide's 4f shell in the core, it uses pslibrary's PAW files with an added f projector. That projector was set by agreement with VASP, so a repeat in VASP isn't wholly independent.", "caveats": ["The potential feels no long-range field, and it sets where the ions near the interface end up, and so the interface's dipole. Melting eight pairs again in r²SCAN moved their mean barriers by up to 0.7 eV, and the standard errors leave that out.", "A stack has a gap if r²SCAN gives it over 0.3 eV at its one k-point. The others are averaged in, and the mean is unsound if they are the majority.", "The learned potential treated Tb as Y. DFT has Tb with its 4f shell in the core, so the edges leave out any 4f levels.", "By our own rule, a cell is partly crystallised if its cations' strongest Bragg peak is over half a perfect crystal's. Glassy ones have 0.15 to 0.4 of it, and some lie between.", "The hybrid's gaps of these glasses can miss those of real films by about 2 eV either way. Silica's is 9.9 eV against a measured 8.9 (Afanas'ev and Stesmans, 2000)."], "this_stack": {"electron_barrier_ev": 1.75, "hole_barrier_ev": 0.994, "r2scan_gap_at_one_k_point_ev": 1.078}, "mean_of_all_stacks": {"electron_barrier_ev": 1.985, "hole_barrier_ev": 0.758, "percent_with_a_gap": 90.0}, "partly_crystallised": false, "strongest_bragg_peak_of_the_cations": 0.227, "mean_atom_of_the_channel_faces": {"bonds_to_insulator_anions": 2.062, "bonds_to_insulator_cations": 0.375, "bonds_along_the_face": 0.0, "share_with_under_four_bonds": 0.125}, "largest_force_left_ev_angstrom": 0.515, "quench_ps": 13.8, "structure_from_learned_potential": {"lattice_angstrom": [[11.81, 0.0, 0.0], [0.0, 11.81, 0.0], [0.0, 0.0, 33.137]], "sites_fractional": [["In", 0.9758, 0.9909, 0.4578], ["In", 0.2721, 0.2655, 0.4479], ["In", 0.0269, 0.5229, 0.4486], ["In", 0.2529, 0.7467, 0.4412], ["In", 0.4956, 0.9806, 0.4415], ["In", 0.786, 0.2982, 0.4454], ["In", 0.4978, 0.4879, 0.4546], ["In", 0.7694, 0.7885, 0.4423], ["P", 0.1299, 0.3761, 0.4041], ["P", 0.3879, 0.1337, 0.4021], ["P", 0.1189, 0.8854, 0.4038], ["P", 0.3871, 0.6171, 0.4028], ["P", 0.6303, 0.3866, 0.4022], ["P", 0.8826, 0.1336, 0.4059], ["P", 0.6335, 0.8825, 0.3957], ["P", 0.8789, 0.6306, 0.4044], ["In", 0.0046, 0.2516, 0.3577], ["In", 0.2512, 0.0037, 0.3586], ["In", 0.004, 0.7565, 0.3573], ["In", 0.2543, 0.501, 0.3575], ["In", 0.5097, 0.2573, 0.3564], ["In", 0.7614, 0.015, 0.356], ["In", 0.5011, 0.7481, 0.3564], ["In", 0.7546, 0.5076, 0.3567], ["P", 0.125, 0.125, 0.3118], ["P", 0.375, 0.375, 0.3118], ["P", 0.125, 0.625, 0.3118], ["P", 0.375, 0.875, 0.3118], ["P", 0.625, 0.125, 0.3118], ["P", 0.875, 0.375, 0.3118], ["P", 0.625, 0.625, 0.3118], ["P", 0.875, 0.875, 0.3118], ["In", 0.0, 0.0, 0.2673], ["In", 0.25, 0.25, 0.2673], ["In", 0.0, 0.5, 0.2673], ["In", 0.25, 0.75, 0.2673], ["In", 0.5, 0.0, 0.2673], ["In", 0.75, 0.25, 0.2673], ["In", 0.5, 0.5, 0.2673], ["In", 0.75, 0.75, 0.2673], ["P", 0.125, 0.375, 0.2227], ["P", 0.375, 0.125, 0.2227], ["P", 0.125, 0.875, 0.2227], ["P", 0.375, 0.625, 0.2227], ["P", 0.625, 0.375, 0.2227], ["P", 0.875, 0.125, 0.2227], ["P", 0.625, 0.875, 0.2227], ["P", 0.875, 0.625, 0.2227], ["In", 0.0, 0.25, 0.1782], ["In", 0.25, 0.0, 0.1782], ["In", 0.0, 0.75, 0.1782], ["In", 0.25, 0.5, 0.1782], ["In", 0.5, 0.25, 0.1782], ["In", 0.75, 0.0, 0.1782], ["In", 0.5, 0.75, 0.1782], ["In", 0.75, 0.5, 0.1782], ["P", 0.125, 0.125, 0.1336], ["P", 0.375, 0.375, 0.1336], ["P", 0.125, 0.625, 0.1336], ["P", 0.375, 0.875, 0.1336], ["P", 0.625, 0.125, 0.1336], ["P", 0.875, 0.375, 0.1336], ["P", 0.625, 0.625, 0.1336], ["P", 0.875, 0.875, 0.1336], ["In", 0.001, 0.9976, 0.0851], ["In", 0.2523, 0.2488, 0.09], ["In", 0.0037, 0.4996, 0.0888], ["In", 0.2479, 0.7524, 0.0863], ["In", 0.4997, 0.9987, 0.088], ["In", 0.7564, 0.2431, 0.0894], ["In", 0.5023, 0.4963, 0.0911], ["In", 0.7546, 0.7484, 0.0887], ["P", 0.1477, 0.3865, 0.0434], ["P", 0.3774, 0.1298, 0.042], ["P", 0.1278, 0.8752, 0.033], ["P", 0.3789, 0.6171, 0.0435], ["P", 0.6226, 0.3617, 0.0468], ["P", 0.8717, 0.1248, 0.0368], ["P", 0.6325, 0.8813, 0.0413], ["P", 0.8757, 0.618, 0.0422], ["In", 0.0141, 0.2641, 0.0056], ["In", 0.2431, 0.0401, 0.9918], ["In", 0.9942, 0.7383, 0.9915], ["In", 0.3146, 0.4574, 0.9949], ["In", 0.5222, 0.2333, 0.9959], ["In", 0.7346, 0.0062, 0.9856], ["In", 0.5373, 0.7154, 0.009], ["In", 0.7273, 0.4968, 0.0032], ["O", 0.0129, 0.7897, 0.5711], ["Sc", 0.0977, 0.5197, 0.9282], ["O", 0.0992, 0.1383, 0.9695], ["Sc", 0.7477, 0.9402, 0.8654], ["Sc", 0.0226, 0.2504, 0.7501], ["Sc", 0.0799, 0.9629, 0.7238], ["O", 0.1055, 0.88, 0.921], ["N", 0.3699, 0.8702, 0.4663], ["N", 0.4538, 0.3973, 0.9176], ["O", 0.6163, 0.8752, 0.909], ["O", 0.6246, 0.0836, 0.8679], ["O", 0.7721, 0.5128, 0.7237], ["N", 0.1488, 0.6339, 0.4817], ["O", 0.5772, 0.8528, 0.5666], ["O", 0.8534, 0.3187, 0.5619], ["Tb", 0.9876, 0.0071, 0.9405], ["O", 0.4478, 0.2057, 0.6926], ["N", 0.6357, 0.6248, 0.9684], ["Tb", 0.1913, 0.4501, 0.6039], ["Tb", 0.491, 0.0979, 0.8149], ["O", 0.3458, 0.4068, 0.4792], ["Tb", 0.1559, 0.162, 0.6493], ["N", 0.5577, 0.3843, 0.5915], ["Sc", 0.804, 0.1711, 0.5326], ["Sc", 0.9241, 0.519, 0.7581], ["O", 0.4276, 0.7063, 0.7235], ["Sc", 0.3026, 0.8871, 0.8059], ["O", 0.9852, 0.3737, 0.9537], ["Tb", 0.51, 0.781, 0.8617], ["O", 0.9524, 0.1104, 0.507], ["O", 0.7302, 0.6105, 0.5683], ["O", 0.1667, 0.2628, 0.7116], ["Tb", 0.5947, 0.0807, 0.6983], ["N", 0.1358, 0.0541, 0.5921], ["O", 0.5116, 0.9192, 0.6961], ["Tb", 0.0307, 0.7541, 0.8764], ["Sc", 0.7176, 0.8902, 0.5282], ["Tb", 0.1631, 0.8754, 0.6222], ["Tb", 0.228, 0.2034, 0.5538], ["N", 0.423, 0.3479, 0.9574], ["O", 0.1635, 0.9022, 0.8425], ["O", 0.1148, 0.0945, 0.766], ["O", 0.6366, 0.6367, 0.7841], ["O", 0.4288, 0.1921, 0.5528], ["Sc", 0.3404, 0.2492, 0.9133], ["O", 0.9755, 0.4082, 0.7075], ["Tb", 0.8201, 0.0641, 0.7692], ["Sc", 0.4754, 0.3332, 0.7379], ["O", 0.1836, 0.8531, 0.7534], ["O", 0.5819, 0.9782, 0.501], ["O", 0.816, 0.0508, 0.9202], ["O", 0.0137, 0.4335, 0.8756], ["O", 0.6654, 0.8339, 0.8238], ["N", 0.8003, 0.0067, 0.565], ["O", 0.3756, 0.9946, 0.7687], ["O", 0.3452, 0.7707, 0.8965], ["O", 0.2511, 0.5542, 0.9485], ["Tb", 0.7166, 0.2028, 0.9109], ["O", 0.7379, 0.9822, 0.6647], ["O", 0.5329, 0.0465, 0.6181], ["Sc", 0.7219, 0.3408, 0.6046], ["Tb", 0.3392, 0.8719, 0.7096], ["O", 0.6573, 0.7418, 0.4926], ["Sc", 0.3295, 0.5954, 0.8944], ["O", 0.2437, 0.1372, 0.4907], ["Sc", 0.0771, 0.7169, 0.7649], ["O", 0.8927, 0.4206, 0.479], ["O", 0.9873, 0.6469, 0.7219], ["O", 0.853, 0.2998, 0.8838], ["Sc", 0.8604, 0.454, 0.9148], ["Sc", 0.4416, 0.3947, 0.8483], ["O", 0.9997, 0.5183, 0.5957], ["N", 0.6012, 0.1115, 0.9576], ["N", 0.3282, 0.8032, 0.6468], ["Tb", 0.9829, 0.5481, 0.6639], ["Tb", 0.7954, 0.3294, 0.6967], ["Sc", 0.7115, 0.0711, 0.614], ["Sc", 0.0258, 0.7485, 0.5098], ["Tb", 0.5253, 0.5594, 0.5708], ["O", 0.049, 0.1153, 0.8872], ["O", 0.4071, 0.9595, 0.8545], ["O", 0.8683, 0.8697, 0.9702], ["O", 0.13, 0.3698, 0.5432], ["O", 0.6429, 0.3272, 0.7347], ["Sc", 0.5057, 0.0361, 0.5555], ["N", 0.2658, 0.2745, 0.6163], ["O", 0.419, 0.766, 0.8023], ["Tb", 0.8539, 0.8486, 0.6843], ["Sc", 0.669, 0.4752, 0.7714], ["Tb", 0.7441, 0.5747, 0.505], ["O", 0.3719, 0.9385, 0.5456], ["N", 0.8778, 0.8572, 0.4874], ["Tb", 0.3645, 0.6189, 0.6688], ["Tb", 0.0391, 0.0495, 0.8281], ["N", 0.9598, 0.6352, 0.9373], ["O", 0.8594, 0.6893, 0.6435], ["Sc", 0.5979, 0.5164, 0.9203], ["O", 0.6935, 0.2332, 0.493], ["O", 0.7923, 0.4492, 0.6447], ["Tb", 0.9889, 0.9838, 0.5537], ["N", 0.5882, 0.4685, 0.5089], ["Sc", 0.2609, 0.9138, 0.8968], ["O", 0.9213, 0.9269, 0.7409], ["Sc", 0.2879, 0.5438, 0.5136], ["Tb", 0.7025, 0.6068, 0.6678], ["Tb", 0.3915, 0.5862, 0.7798], ["O", 0.5348, 0.6476, 0.636], ["O", 0.154, 0.6212, 0.8825], ["O", 0.1983, 0.3312, 0.9091], ["O", 0.7512, 0.575, 0.8902], ["O", 0.9287, 0.6045, 0.5242], ["Tb", 0.7844, 0.6675, 0.8305], ["O", 0.2252, 0.0247, 0.6891], ["Tb", 0.4554, 0.2432, 0.622], ["Sc", 0.8942, 0.6546, 0.5834], ["O", 0.1997, 0.5978, 0.7684], ["Sc", 0.9701, 0.4251, 0.5411], ["O", 0.5087, 0.6024, 0.8791], ["O", 0.8884, 0.1815, 0.7215], ["O", 0.0379, 0.8932, 0.6691], ["O", 0.8444, 0.7971, 0.8783], ["Sc", 0.4777, 0.8083, 0.5133], ["N", 0.9792, 0.6617, 0.8122], ["O", 0.5116, 0.4351, 0.7923], ["O", 0.1072, 0.9058, 0.5047], ["O", 0.8698, 0.9871, 0.8274], ["N", 0.1796, 0.5387, 0.6639], ["O", 0.7213, 0.3952, 0.9442], ["O", 0.3731, 0.4673, 0.7217], ["Sc", 0.0473, 0.2732, 0.9079], ["O", 0.6357, 0.0516, 0.7627], ["O", 0.9289, 0.1968, 0.8023], ["N", 0.3205, 0.5046, 0.8386], ["O", 0.8078, 0.4697, 0.8055], ["Sc", 0.2633, 0.9694, 0.501], ["O", 0.3269, 0.5298, 0.5729], ["O", 0.703, 0.7567, 0.7065], ["Sc", 0.5185, 0.0158, 0.9133], ["Tb", 0.2889, 0.1422, 0.7389], ["O", 0.7026, 0.2204, 0.6498], ["N", 0.0372, 0.3997, 0.7845], ["Tb", 0.5107, 0.8469, 0.6319], ["Tb", 0.1823, 0.4501, 0.7223], ["O", 0.4079, 0.2279, 0.7766], ["Sc", 0.5656, 0.3025, 0.5331], ["Tb", 0.5873, 0.7968, 0.7554], ["O", 0.4173, 0.6522, 0.515], ["O", 0.4174, 0.2224, 0.8601], ["Tb", 0.134, 0.5149, 0.8277], ["Sc", 0.9166, 0.3502, 0.8281], ["O", 0.3362, 0.0445, 0.9325], ["Tb", 0.7802, 0.731, 0.9352], ["O", 0.6603, 0.1897, 0.5693]]}, "structure_after_r2scan": {"lattice_angstrom": [[11.81, 0.0, 0.0], [0.0, 11.81, 0.0], [0.0, 0.0, 33.137]], "sites_fractional": [["In", 0.9624, 0.9797, 0.4591], ["In", 0.2627, 0.254, 0.4478], ["In", 0.0177, 0.513, 0.4485], ["In", 0.2448, 0.7319, 0.4429], ["In", 0.4833, 0.9705, 0.4431], ["In", 0.776, 0.2885, 0.4452], ["In", 0.4827, 0.4868, 0.4597], ["In", 0.7601, 0.7767, 0.441], ["P", 0.1249, 0.3693, 0.4041], ["P", 0.3847, 0.1275, 0.4027], ["P", 0.1154, 0.8806, 0.4058], ["P", 0.3822, 0.6106, 0.403], ["P", 0.6236, 0.3885, 0.4044], ["P", 0.8771, 0.127, 0.4063], ["P", 0.6246, 0.8785, 0.3963], ["P", 0.8759, 0.625, 0.4037], ["In", 0.9993, 0.2467, 0.3577], ["In", 0.2475, 0.9997, 0.3589], ["In", 0.0022, 0.7542, 0.3576], ["In", 0.2499, 0.4963, 0.3575], ["In", 0.5083, 0.2557, 0.3575], ["In", 0.7557, 0.0098, 0.3563], ["In", 0.4956, 0.743, 0.3564], ["In", 0.7498, 0.5019, 0.3567], ["P", 0.125, 0.125, 0.3118], ["P", 0.375, 0.375, 0.3118], ["P", 0.125, 0.625, 0.3118], ["P", 0.375, 0.875, 0.3118], ["P", 0.625, 0.125, 0.3118], ["P", 0.875, 0.375, 0.3118], ["P", 0.625, 0.625, 0.3118], ["P", 0.875, 0.875, 0.3118], ["In", 0.0, 0.0, 0.2673], ["In", 0.25, 0.25, 0.2673], ["In", 0.0, 0.5, 0.2673], ["In", 0.25, 0.75, 0.2673], ["In", 0.5, 0.0, 0.2673], ["In", 0.75, 0.25, 0.2673], ["In", 0.5, 0.5, 0.2673], ["In", 0.75, 0.75, 0.2673], ["P", 0.125, 0.375, 0.2227], ["P", 0.375, 0.125, 0.2227], ["P", 0.125, 0.875, 0.2227], ["P", 0.375, 0.625, 0.2227], ["P", 0.625, 0.375, 0.2227], ["P", 0.875, 0.125, 0.2227], ["P", 0.625, 0.875, 0.2227], ["P", 0.875, 0.625, 0.2227], ["In", 0.0, 0.25, 0.1782], ["In", 0.25, 0.0, 0.1782], ["In", 0.0, 0.75, 0.1782], ["In", 0.25, 0.5, 0.1782], ["In", 0.5, 0.25, 0.1782], ["In", 0.75, 0.0, 0.1782], ["In", 0.5, 0.75, 0.1782], ["In", 0.75, 0.5, 0.1782], ["P", 0.125, 0.125, 0.1336], ["P", 0.375, 0.375, 0.1336], ["P", 0.125, 0.625, 0.1336], ["P", 0.375, 0.875, 0.1336], ["P", 0.625, 0.125, 0.1336], ["P", 0.875, 0.375, 0.1336], ["P", 0.625, 0.625, 0.1336], ["P", 0.875, 0.875, 0.1336], ["In", 0.9977, 0.0004, 0.0848], ["In", 0.2495, 0.2491, 0.0897], ["In", 0.9983, 0.5038, 0.0887], ["In", 0.248, 0.7492, 0.0852], ["In", 0.5012, 0.9984, 0.0868], ["In", 0.7531, 0.247, 0.0892], ["In", 0.4963, 0.5033, 0.0904], ["In", 0.7468, 0.7553, 0.087], ["P", 0.1387, 0.3859, 0.0457], ["P", 0.3727, 0.1278, 0.0428], ["P", 0.1237, 0.8781, 0.0345], ["P", 0.3819, 0.6245, 0.0424], ["P", 0.6161, 0.3647, 0.0479], ["P", 0.867, 0.1278, 0.0379], ["P", 0.6268, 0.881, 0.0398], ["P", 0.8676, 0.6215, 0.0427], ["In", 0.0084, 0.2646, 0.0063], ["In", 0.2758, 0.9988, 0.9913], ["In", 0.9847, 0.7506, 0.9941], ["In", 0.3049, 0.4595, 0.0003], ["In", 0.5142, 0.2352, 0.9975], ["In", 0.726, 0.0141, 0.9859], ["In", 0.4902, 0.7605, 0.9925], ["In", 0.7047, 0.5149, 0.0055], ["O", 0.9862, 0.776, 0.569], ["Sc", 0.0726, 0.5239, 0.9329], ["O", 0.0903, 0.151, 0.9661], ["Sc", 0.7384, 0.9186, 0.8622], ["Sc", 0.0142, 0.2358, 0.7499], ["Sc", 0.072, 0.9458, 0.7234], ["O", 0.1001, 0.8857, 0.9217], ["N", 0.3635, 0.8546, 0.4698], ["N", 0.4392, 0.4072, 0.9239], ["O", 0.6175, 0.8504, 0.908], ["O", 0.6218, 0.0499, 0.8676], ["O", 0.7623, 0.4938, 0.7236], ["N", 0.1382, 0.6212, 0.4828], ["O", 0.5447, 0.8272, 0.5637], ["O", 0.8517, 0.308, 0.562], ["Tb", 0.979, 0.0151, 0.942], ["O", 0.438, 0.1886, 0.6959], ["N", 0.6138, 0.6343, 0.9682], ["Tb", 0.1877, 0.4376, 0.6038], ["Tb", 0.4923, 0.0839, 0.8163], ["O", 0.3366, 0.3909, 0.4803], ["Tb", 0.1402, 0.1645, 0.6512], ["N", 0.5502, 0.3731, 0.5941], ["Sc", 0.7973, 0.1608, 0.5329], ["Sc", 0.9169, 0.4965, 0.7581], ["O", 0.4241, 0.689, 0.7239], ["Sc", 0.2988, 0.8744, 0.8075], ["O", 0.9822, 0.3726, 0.9538], ["Tb", 0.5048, 0.756, 0.8613], ["O", 0.9416, 0.0946, 0.5084], ["O", 0.7219, 0.6004, 0.5678], ["O", 0.162, 0.2517, 0.7142], ["Tb", 0.5898, 0.0712, 0.7013], ["N", 0.1133, 0.0558, 0.5957], ["O", 0.5076, 0.9076, 0.6991], ["Tb", 0.0247, 0.7507, 0.8793], ["Sc", 0.7055, 0.8772, 0.5275], ["Tb", 0.1725, 0.8884, 0.6271], ["Tb", 0.2266, 0.1783, 0.5554], ["N", 0.4069, 0.3493, 0.9616], ["O", 0.1617, 0.895, 0.8443], ["O", 0.1044, 0.0784, 0.7648], ["O", 0.6331, 0.6205, 0.7844], ["O", 0.4267, 0.1784, 0.554], ["Sc", 0.3656, 0.2348, 0.915], ["O", 0.9658, 0.3844, 0.7078], ["Tb", 0.8179, 0.0448, 0.7696], ["Sc", 0.4657, 0.3187, 0.7422], ["O", 0.176, 0.8394, 0.7547], ["O", 0.5669, 0.9617, 0.502], ["O", 0.8012, 0.0654, 0.9281], ["O", 0.0041, 0.4073, 0.8779], ["O", 0.6605, 0.8176, 0.8221], ["N", 0.7819, 0.9896, 0.5651], ["O", 0.3703, 0.9814, 0.7702], ["O", 0.3388, 0.7507, 0.8948], ["O", 0.2301, 0.5335, 0.9511], ["Tb", 0.6798, 0.1951, 0.905], ["O", 0.7246, 0.9678, 0.6643], ["O", 0.5231, 0.028, 0.6161], ["Sc", 0.7161, 0.3275, 0.6045], ["Tb", 0.3367, 0.8534, 0.7123], ["O", 0.6437, 0.7208, 0.4898], ["Sc", 0.3155, 0.5755, 0.8981], ["O", 0.2288, 0.1251, 0.4895], ["Sc", 0.0699, 0.701, 0.7666], ["O", 0.8839, 0.4093, 0.4791], ["O", 0.989, 0.6188, 0.7239], ["O", 0.7938, 0.3142, 0.876], ["Sc", 0.8417, 0.432, 0.9146], ["Sc", 0.4506, 0.4034, 0.8532], ["O", 0.9952, 0.5016, 0.5952], ["N", 0.5753, 0.1082, 0.9564], ["N", 0.3299, 0.7912, 0.6487], ["Tb", 0.9758, 0.5282, 0.664], ["Tb", 0.7849, 0.3108, 0.6975], ["Sc", 0.6963, 0.0591, 0.6138], ["Sc", 0.0094, 0.7368, 0.5093], ["Tb", 0.516, 0.5452, 0.5706], ["O", 0.0184, 0.1233, 0.8868], ["O", 0.4031, 0.9447, 0.8556], ["O", 0.861, 0.8742, 0.9713], ["O", 0.1356, 0.3708, 0.54], ["O", 0.6335, 0.3072, 0.7372], ["Sc", 0.4795, 0.0095, 0.5553], ["N", 0.2614, 0.2617, 0.6174], ["O", 0.4154, 0.7537, 0.8017], ["Tb", 0.8461, 0.8354, 0.6817], ["Sc", 0.6636, 0.4588, 0.7726], ["Tb", 0.7382, 0.5554, 0.5042], ["O", 0.3233, 0.9596, 0.5518], ["N", 0.8607, 0.8445, 0.4882], ["Tb", 0.3588, 0.6042, 0.6682], ["Tb", 0.0359, 0.0429, 0.8298], ["N", 0.9576, 0.6508, 0.9405], ["O", 0.853, 0.671, 0.6439], ["Sc", 0.5923, 0.5134, 0.9242], ["O", 0.6868, 0.219, 0.4932], ["O", 0.7912, 0.4308, 0.6452], ["Tb", 0.976, 0.9684, 0.5565], ["N", 0.5824, 0.4505, 0.5113], ["Sc", 0.2591, 0.8989, 0.8978], ["O", 0.9139, 0.9049, 0.7399], ["Sc", 0.266, 0.5172, 0.5144], ["Tb", 0.6962, 0.5879, 0.6672], ["Tb", 0.3843, 0.572, 0.7808], ["O", 0.5292, 0.6319, 0.6364], ["O", 0.1409, 0.6078, 0.8853], ["O", 0.223, 0.2835, 0.8945], ["O", 0.7484, 0.5682, 0.8936], ["O", 0.9214, 0.5877, 0.5244], ["Tb", 0.7829, 0.6493, 0.8321], ["O", 0.2141, 0.0096, 0.6851], ["Tb", 0.4519, 0.2267, 0.6227], ["Sc", 0.8865, 0.6387, 0.5832], ["O", 0.1952, 0.5852, 0.7713], ["Sc", 0.968, 0.4143, 0.5401], ["O", 0.5066, 0.5731, 0.8751], ["O", 0.8812, 0.1606, 0.7207], ["O", 0.0329, 0.8721, 0.6693], ["O", 0.8377, 0.7844, 0.8785], ["Sc", 0.481, 0.7716, 0.5073], ["N", 0.9768, 0.6492, 0.815], ["O", 0.5051, 0.4226, 0.7937], ["O", 0.0916, 0.8933, 0.5065], ["O", 0.8714, 0.9695, 0.8281], ["N", 0.1734, 0.5225, 0.6646], ["O", 0.7075, 0.3961, 0.9493], ["O", 0.3662, 0.4524, 0.724], ["Sc", 0.0736, 0.2607, 0.9133], ["O", 0.6309, 0.04, 0.7656], ["O", 0.9194, 0.182, 0.8019], ["N", 0.3131, 0.4934, 0.8416], ["O", 0.8047, 0.4569, 0.8056], ["Sc", 0.2462, 0.9569, 0.4989], ["O", 0.3201, 0.5256, 0.574], ["O", 0.696, 0.741, 0.7048], ["Sc", 0.5124, 0.989, 0.9156], ["Tb", 0.2845, 0.1269, 0.7387], ["O", 0.6859, 0.2064, 0.6511], ["N", 0.0306, 0.3835, 0.7851], ["Tb", 0.5123, 0.8294, 0.6345], ["Tb", 0.1748, 0.4402, 0.7245], ["O", 0.3955, 0.2129, 0.7807], ["Sc", 0.5596, 0.2857, 0.5335], ["Tb", 0.5839, 0.7807, 0.7559], ["O", 0.4071, 0.6204, 0.5082], ["O", 0.4797, 0.2256, 0.8675], ["Tb", 0.125, 0.4993, 0.8307], ["Sc", 0.9094, 0.3316, 0.8307], ["O", 0.3356, 0.0357, 0.9294], ["Tb", 0.7685, 0.7313, 0.9374], ["O", 0.6606, 0.1854, 0.5712]]}, "definitions": "The barrier for holes is the channel's valence edge less the insulator's, and that for electrons is the insulator's conduction edge less the channel's. By our own rule, the glass's valence edge passes over one filled level for every 20 anions, which in oxides usually puts it 0.2 to 0.7 eV under the highest, and with nitrogen can put it further. Its conduction edge passes over up to as many empty levels that are spread over fewer than ten atoms.", "run_times": ["r²SCAN and HSE06 on the channel's crystal in our DFT code (8 atoms): 28 s on 16 vCPUs (AMD EPYC).", "melt, quench and vibrations of the glass with PET-MAD, 6 runs (104 atoms): 1,867 to 4,102 s each on 4 vCPUs (AMD EPYC).", "r²SCAN relaxation of the glass in our DFT code, 6 runs (104 atoms): 170 to 653 s each on 16 vCPUs (AMD EPYC, Intel Xeon).", "levels of the glass in our DFT code, once with HSE06 and twice with dielectric-dependent PBE0, 6 runs (104 atoms): 413 to 1,219 s each on 16 vCPUs (Intel Xeon).", "melt and quench of the insulator on the channel with PET-MAD, 10 runs (241 atoms): 643 to 1,554 s each on 16 vCPUs (AMD EPYC, Intel Xeon).", "r²SCAN relaxation of the stack in our DFT code, 10 runs (241 atoms): 414 to 930 s each on 16 vCPUs (Intel Xeon)."]}